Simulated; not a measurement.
{"formula": "Fe3Ni", "space_group": "I4/mmm", "property": "orbital make-up of the electronic states", "method": {"name": "r²SCAN, with Löwdin's projections of the states", "program": "our DFT code", "known_error": "In our tests on 61 crystals, our DFT code and VASP agreed within 0.05 eV on a centre and 1 point on a share nine times in ten, but another choice of orbitals often changes a share by 10 to 60% of itself, and typically moves a centre by 0.1 eV, or by 0.3 for an early metal's d and 0.7 for a metal's p."}, "notes": ["Our DFT code projects the states on free atoms' orbitals, made orthogonal by Löwdin's method, and our own script averages over energy, so counts and shares are approximate.", "A shell's centre is the mean energy of the middle 80% of its filled states, over all its element's atoms, and its marks are the means around their 10% and 90% points. Its count includes its share of the bonds, so a formally empty shell has one too.", "Energies are from the Fermi level, and states are counted down to −12 eV. A shell may have gaps between its marks, so its centre is a mean and needn't be a level. Weight in a distant band can pull a mark far out, and the centre too.", "Densities of states are of both spins, and are converged to about 5%, except beside narrow peaks and in dips. Those at the Fermi level are averaged over about 0.1 eV, so beside a steep edge they take in its tail.", "The rest of the states lies in shells that aren't named, such as most elements' outer s, or in no orbital, as between the atoms. Most metals' empty p shells aren't projected on, so their neighbours' counts and shares take in part of that weight.", "The remaining notes are on the crystal's structure and ground state.", "r²SCAN puts the magnetic metals Cr, Fe and Co too low in energy beside many of their compounds, so one that has been made can seem unstable, most of all where that element is among its competing phases.", "r²SCAN can give a metal moments that are too large, or that the real one lacks, and can choose the wrong order."], "structure": {"cell": {"a": 3.46, "c": 7.806}, "sites": [["Fe", "2a", 0, 0, 0], ["Fe", "4d", 0, 0.5, 0.25], ["Ni", "2b", 0, 0, 0.5]], "relaxed_in": "r²SCAN", "starting_structure": "a calculated one from the Alexandria database"}, "values": {"filled_shells": {"Fe 3d": {"electrons_per_atom": 6.7, "centre_eV": -2.88, "lower_mark_eV": -5.0, "upper_mark_eV": -1.0}, "Ni 3d": {"electrons_per_atom": 8.8, "centre_eV": -2.45, "lower_mark_eV": -4.2, "upper_mark_eV": -1.1}}, "states_at_the_fermi_level_per_eV_per_atom": 0.51, "mean_states_per_eV_per_atom_in_ranges_from_the_fermi_level": {"−1.5 to 0 eV": 1.02, "−0.3 to 0 eV": 0.53, "0 to 0.3 eV": 0.62, "0 to 1.5 eV": 0.83}, "shares_at_the_fermi_level_percent": {"Fe 3d": 61, "Ni 3d": 18, "the rest": 20}, "states_at_the_fermi_level_per_eV_per_atom_of_its_element": {"Fe 3d": 0.41, "Ni 3d": 0.37}}, "ground_state": {"method": "r²SCAN", "program": "our DFT code", "energy_above_hull_meV_per_atom": 61, "magnetic_order": "ferromagnetic"}, "notes_on_the_results": {"notes": ["Within 1.5 eV of the Fermi level the density of states, per eV and atom and averaged over about 0.1 eV, is highest (1.90) at the lower end of that range. Within 1.5 eV of the Fermi level it is lowest (0.51) at the Fermi level.", "The remaining notes are on the crystal's structure and ground state.", "Another structure of this formula, one built by analogy with a form of Fe₃Co, in space group P4/mmm, lies 37 meV per atom below the crystal."]}, "run_times": {"this_property": ["Our DFT code, r²SCAN single point with density of states (4 atoms, 11×11×11 k-mesh, 21×21×21 k-mesh for the density of states, spin-polarised): 33 s on 16 vCPUs (Intel Xeon)."]}}